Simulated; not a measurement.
{"formula": "NH4Ga(NH3)F4", "space_group": "C2/m", "property": "phonon spectrum", "method": {"name": "harmonic phonons by finite displacements in r²SCAN+rVV10", "program": "Our DFT code for the forces and phonopy 4.13 for the interpolation, with our own scripts for the force constants and sums", "known_error": "In our tests of r²SCAN, 11 of 136 crystals with a measured structure had an imaginary mode, and in 7 crystals whose lowest mode was at 20i to 73i cm⁻¹, VASP's lay within 9 cm⁻¹ of it."}, "notes": ["The force constants are from frozen waves at 6 distinct wavevectors, on a superlattice that is at least 12 Å across.", "The LO–TO splitting is from Born charges and ε∞ found by perturbation theory in our DFT code with r²SCAN.", "The zone's boundary is listed only where a wave doubles the cell.", "The dispersion's lines are in the reciprocal axes of the conventional cell, and run from Γ up to the wave that doubles the primitive cell. A point with * is interpolated, which is least sure for the lowest branches, and can make a real mode imaginary. At ζ = 0 the longitudinal modes have their shift for that direction.", "A negative frequency is an imaginary one.", "Wavevectors q are in the reciprocal axes of the conventional cell.", "The remaining notes are on the crystal's structure and ground state.", "The gap in r²SCAN+rVV10 is typically 20 to 30% too narrow, by our tests."], "caution": "Some of these results are doubtful; see the notes after them.", "values": {"has_imaginary_modes": true, "most_imaginary_frequency_cm-1": -316, "most_imaginary_at": "q = (1, 0, 1/2)", "highest_frequency_cm-1": 3580, "optical_frequencies_at_gamma_cm-1": [-298, -290, -221, -199, 70, 103, 115, 128, 129, 135, 149, 157, 162, 181, 194, 199, 202, 210, 212, 217, 219, 237, 242, 242, 246, 249, 266, 284, 286, 288, 289, 290, 293, 308, 321, 326, 327, 362, 391, 402, 441, 478, 487, 499, 514, 522, 545, 749, 758, 760, 782, 1291, 1306, 1314, 1368, 1433, 1441, 1505, 1533, 1601, 1628, 1644, 1675, 1688, 1694, 1703, 1717, 3354, 3361, 3375, 3375, 3406, 3410, 3415, 3432, 3443, 3447, 3526, 3532, 3567, 3576], "frequencies_at_zone_boundary_cm-1": {"q = (1, 0, 1/2)": [-316, -265, -193, -190, 54, 66, 74, 83, 92, 94, 106, 126, 128, 154, 158, 172, 174, 176, 208, 209, 213, 226, 230, 232, 235, 243, 247, 255, 263, 269, 269, 273, 279, 284, 302, 306, 314, 327, 334, 343, 384, 394, 402, 437, 489, 493, 501, 523, 535, 539, 744, 762, 764, 779, 1288, 1323, 1325, 1337, 1435, 1461, 1515, 1531, 1609, 1628, 1646, 1679, 1680, 1692, 1695, 1711, 3356, 3362, 3380, 3382, 3405, 3411, 3417, 3427, 3442, 3448, 3526, 3534, 3566, 3579], "q = (1, 0, 0)": [-315, -257, -232, -177, 48, 48, 80, 90, 91, 92, 117, 120, 136, 146, 158, 165, 177, 197, 205, 210, 215, 216, 219, 219, 238, 243, 248, 248, 252, 253, 277, 281, 286, 294, 303, 311, 326, 332, 332, 358, 375, 389, 394, 442, 470, 498, 518, 523, 530, 548, 744, 762, 765, 779, 1290, 1323, 1324, 1338, 1435, 1463, 1515, 1531, 1602, 1628, 1651, 1664, 1674, 1695, 1706, 1711, 3356, 3364, 3375, 3386, 3405, 3411, 3419, 3428, 3444, 3446, 3526, 3535, 3565, 3580], "q = (1/2, 1/2, 0)": [-300, -266, -228, -181, 44, 71, 80, 86, 94, 98, 114, 115, 138, 145, 153, 163, 186, 188, 195, 211, 212, 223, 227, 233, 240, 241, 247, 247, 252, 264, 272, 273, 289, 296, 302, 308, 314, 328, 329, 353, 362, 379, 415, 442, 475, 490, 506, 514, 541, 566, 747, 760, 764, 788, 1299, 1305, 1321, 1370, 1442, 1443, 1516, 1521, 1607, 1611, 1667, 1672, 1686, 1695, 1696, 1708, 3359, 3359, 3374, 3377, 3412, 3416, 3418, 3425, 3444, 3455, 3530, 3531, 3566, 3577], "q = (1/2, 1/2, 1/2)": [-297, -271, -212, -193, 57, 63, 75, 87, 88, 109, 117, 124, 139, 146, 159, 171, 184, 188, 195, 207, 213, 227, 227, 238, 239, 244, 248, 248, 252, 253, 266, 281, 282, 290, 298, 312, 312, 328, 329, 347, 380, 383, 392, 425, 488, 493, 505, 528, 539, 560, 747, 759, 767, 784, 1299, 1305, 1338, 1344, 1440, 1440, 1519, 1523, 1609, 1613, 1674, 1679, 1680, 1687, 1702, 1709, 3359, 3359, 3373, 3377, 3413, 3413, 3419, 3425, 3444, 3451, 3531, 3531, 3567, 3576], "q = (0, 0, 1/2)": [-291, -291, -231, -193, 63, 68, 74, 84, 89, 111, 113, 116, 127, 137, 160, 175, 189, 192, 202, 209, 213, 214, 223, 223, 234, 235, 241, 241, 256, 261, 269, 286, 298, 299, 302, 305, 323, 324, 329, 334, 380, 384, 394, 444, 484, 490, 517, 522, 542, 549, 749, 758, 775, 782, 1291, 1306, 1329, 1352, 1431, 1445, 1517, 1535, 1608, 1628, 1653, 1667, 1686, 1689, 1694, 1732, 3355, 3363, 3376, 3378, 3406, 3410, 3425, 3431, 3444, 3445, 3526, 3544, 3571, 3576]}, "dispersion_cm-1": {"(ζ, 0, 0)": {"ζ = 0": [-298, -290, -221, -199, 0, 0, 0, 70, 103, 115, 128, 129, 137, 149, 157, 162, 182, 194, 200, 202, 210, 212, 217, 230, 237, 242, 242, 246, 266, 284, 284, 286, 289, 290, 293, 299, 308, 321, 326, 362, 365, 391, 402, 441, 487, 491, 514, 522, 526, 545, 749, 758, 762, 782, 1291, 1314, 1320, 1368, 1433, 1464, 1505, 1533, 1601, 1628, 1644, 1675, 1688, 1694, 1708, 1717, 3354, 3362, 3375, 3378, 3406, 3410, 3432, 3434, 3443, 3447, 3526, 3534, 3568, 3576], "ζ = 1/2*": [-308, -272, -230, -188, 37, 44, 66, 82, 94, 103, 114, 126, 130, 153, 160, 164, 179, 190, 199, 209, 214, 217, 222, 223, 238, 239, 242, 248, 256, 267, 272, 285, 289, 295, 302, 307, 319, 320, 329, 361, 376, 385, 399, 441, 481, 492, 517, 522, 526, 547, 749, 751, 773, 778, 1290, 1317, 1321, 1357, 1434, 1463, 1509, 1533, 1601, 1628, 1647, 1669, 1688, 1694, 1701, 1714, 3355, 3362, 3375, 3382, 3406, 3411, 3426, 3431, 3443, 3447, 3526, 3535, 3566, 3578], "ζ = 1": [-315, -257, -232, -177, 48, 48, 80, 90, 91, 92, 117, 120, 136, 146, 158, 165, 177, 197, 205, 210, 215, 216, 219, 219, 238, 243, 248, 248, 252, 253, 277, 281, 286, 294, 303, 311, 326, 332, 332, 358, 375, 389, 394, 442, 470, 498, 518, 523, 530, 548, 744, 762, 765, 779, 1290, 1323, 1324, 1338, 1435, 1463, 1515, 1531, 1602, 1628, 1651, 1664, 1674, 1695, 1706, 1711, 3356, 3364, 3375, 3386, 3405, 3411, 3419, 3428, 3444, 3446, 3526, 3535, 3565, 3580]}, "(0, ζ, 0)": {"ζ = 0": [-298, -282, -221, -191, 0, 0, 0, 70, 103, 115, 129, 129, 135, 149, 157, 181, 189, 194, 199, 202, 211, 212, 217, 219, 237, 242, 246, 249, 257, 266, 286, 288, 289, 290, 293, 308, 313, 321, 327, 327, 362, 391, 402, 441, 478, 499, 501, 514, 545, 576, 749, 758, 760, 796, 1291, 1306, 1314, 1396, 1433, 1441, 1505, 1533, 1602, 1628, 1644, 1675, 1688, 1694, 1703, 1717, 3354, 3361, 3375, 3375, 3410, 3415, 3420, 3432, 3443, 3458, 3526, 3532, 3567, 3576], "ζ = 1/2*": [-302, -264, -224, -181, 31, 69, 77, 85, 89, 108, 109, 110, 141, 150, 151, 170, 178, 199, 203, 210, 212, 221, 221, 222, 236, 240, 249, 252, 256, 261, 274, 282, 285, 289, 300, 304, 322, 331, 336, 343, 378, 380, 388, 442, 485, 499, 500, 514, 541, 570, 749, 754, 773, 784, 1298, 1306, 1320, 1372, 1434, 1448, 1516, 1521, 1608, 1610, 1666, 1678, 1680, 1694, 1695, 1712, 3359, 3359, 3373, 3377, 3412, 3415, 3419, 3425, 3445, 3454, 3529, 3531, 3565, 3577], "ζ = 1": [-315, -257, -232, -177, 48, 48, 80, 90, 91, 92, 117, 120, 136, 146, 158, 165, 177, 197, 205, 210, 215, 216, 219, 219, 238, 243, 248, 248, 252, 253, 277, 281, 286, 294, 303, 311, 326, 332, 332, 358, 375, 389, 394, 442, 470, 498, 518, 523, 530, 548, 744, 762, 765, 779, 1290, 1323, 1324, 1338, 1435, 1463, 1515, 1531, 1602, 1628, 1651, 1664, 1674, 1695, 1706, 1711, 3356, 3364, 3375, 3386, 3405, 3411, 3419, 3428, 3444, 3446, 3526, 3535, 3565, 3580]}, "(0, 0, ζ)": {"ζ = 0": [-298, -290, -221, -199, 0, 0, 0, 70, 103, 115, 128, 129, 137, 149, 162, 163, 183, 194, 202, 203, 210, 212, 217, 219, 237, 242, 242, 246, 252, 282, 284, 286, 289, 290, 292, 308, 321, 324, 326, 351, 362, 391, 402, 464, 487, 489, 514, 522, 533, 545, 749, 758, 776, 782, 1291, 1306, 1314, 1368, 1433, 1443, 1520, 1533, 1601, 1628, 1648, 1675, 1688, 1694, 1706, 1717, 3354, 3363, 3375, 3377, 3406, 3410, 3424, 3432, 3443, 3447, 3526, 3544, 3571, 3576], "ζ = 1/4*": [-295, -290, -226, -196, 36, 37, 67, 83, 94, 114, 117, 122, 128, 143, 159, 174, 188, 189, 201, 204, 208, 214, 224, 233, 233, 239, 242, 244, 253, 259, 282, 288, 293, 294, 298, 312, 315, 322, 328, 346, 372, 386, 399, 454, 486, 489, 516, 522, 538, 547, 749, 758, 776, 782, 1291, 1306, 1320, 1361, 1432, 1444, 1518, 1534, 1604, 1628, 1650, 1672, 1687, 1693, 1696, 1726, 3355, 3363, 3375, 3378, 3406, 3410, 3425, 3432, 3443, 3447, 3526, 3544, 3571, 3576], "ζ = 1/2": [-291, -291, -231, -193, 63, 68, 74, 84, 89, 111, 113, 116, 127, 137, 160, 175, 189, 192, 202, 209, 213, 214, 223, 223, 234, 235, 241, 241, 256, 261, 269, 286, 298, 299, 302, 305, 323, 324, 329, 334, 380, 384, 394, 444, 484, 490, 517, 522, 542, 549, 749, 758, 775, 782, 1291, 1306, 1329, 1352, 1431, 1445, 1517, 1535, 1608, 1628, 1653, 1667, 1686, 1689, 1694, 1732, 3355, 3363, 3376, 3378, 3406, 3410, 3425, 3431, 3444, 3445, 3526, 3544, 3571, 3576]}}, "density_of_states": {"bin_width_cm-1": 200, "percent_of_modes": [17, 29, 9, 5, 0, 0, 5, 5, 10, 0, 0, 0, 0, 0, 0, 0, 5, 12], "percent_imaginary": 4.8}, "mean_frequency_cm-1": null, "zero_point_energy_meV_per_atom": null, "vibrational_entropy_J_per_K_mol_atoms": null, "isochoric_heat_capacity_J_per_K_mol_atoms": null}, "structure": {"cell": {"a": 10.139, "b": 6.488, "c": 7.386, "beta": 115.85}, "sites": [["Ga", "2a", 0, 0, 0], ["Ga", "2c", 0, 0, 0.5], ["N", "4i", 0.2115, 0, 0.0472], ["N", "4i", 0.376, 0, 0.6507], ["H", "4i", 0.2214, 0, 0.916], ["H", "4i", 0.4045, 0, 0.5351], ["H", "4i", 0.4636, 0, 0.7898], ["H", "8j", 0.1868, 0.3731, 0.3589], ["H", "8j", 0.2353, 0.3741, 0.8701], ["F", "4g", 0, 0.2862, 0], ["F", "4i", 0.0777, 0, 0.3018], ["F", "8j", 0.1355, 0.2061, 0.6455]], "relaxed_in": "r²SCAN+rVV10", "starting_structure": "a calculated one from the Materials Project"}, "ground_state": {"method": "r²SCAN+rVV10", "program": "our DFT code", "energy_above_hull_meV_per_atom": 5, "magnetic_order": "none"}, "notes_on_the_results": {"notes": ["There are imaginary modes at 6 of the 6 wavevectors that were calculated. The lowest calculated mode is 316i cm⁻¹ at q = (1, 0, 1/2). It has 97% of its kinetic energy on H. H moves furthest. So the crystal would distort at 0 K, unless zero-point motion prevents it. Heat can make such a structure stable, which harmonic phonons can't show.", "The optical frequencies at Γ are without the shift of the longitudinal modes, which takes none above the highest.", "The sums over the modes don't count as values, since they need every mode to be real. With every imaginary mode, which is 4.8% of all, taken as a real one of the same size, the sums over the zone give a mean frequency of 1060 cm⁻¹, a zero-point energy of 197.2 meV per atom, and at 298 K an entropy of 14.7 and a heat capacity of 13.4 J/(K·mol of atoms). The lowest gap in the spectrum runs from 415 to 425 cm⁻¹."]}, "run_times": {"this_property": ["Our DFT code, r²SCAN+rVV10 single point, 219 runs: from 6 s (28 atoms, 4×4×4 k-mesh) to 17 s (56 atoms, 32 k-points) on 16 vCPUs, summing to 42 min.", "Our DFT code, r²SCAN DFPT permittivity and Born charges with their ground state (28 atoms, 45 k-points, further k-points of its own for the field's response): 11 s on 16 vCPUs (AMD EPYC).", "phonopy, phonon spectrum and thermal properties from given force constants (28 atoms): 12 s on 4 vCPUs (AMD EPYC).", "phonopy, phonon density of states from given force constants (28 atoms): 6 s on 4 vCPUs (AMD EPYC).", "phonopy, phonon dispersion from given force constants (28 atoms): 2 s on 4 vCPUs (AMD EPYC).", "Together these used 11 vCPU-hours."]}}